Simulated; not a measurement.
{"film": "amorphous Al₂O₃", "guest": "La", "charge": "+3", "method": "Plane-wave PAW DFT in our DFT code, at Γ, in fixed periodic cells with one added atom of the guest. Many starts were proposed by a learned potential, and r²SCAN found every structure here, with a cutoff of 330 eV, coarse grids and a held total spin. Energies are single points at those structures, with a free spin and the program's search for lower electronic states, in r²SCAN, r²SCAN+rVV10 and PBEsol at 570 eV, and in HSE06 and DD-PBE0 at 510 eV. (The cutoffs are smooth, and the program's warnings quote their upper ends, 10% higher.) Another method may prefer another site, spin or path than r²SCAN's. DD-PBE0 is PBE0 with 1/ε∞ of exact exchange, here 0.36. A full shell with a wide gap was tested for a magnetic state only in r²SCAN. There is no spin–orbit coupling, and no thermal or zero-point term. A cell's highest filled and lowest empty Kohn–Sham levels are given where they lie at the guest, shifted for its images, which can put them outside the gap.", "cells": "The film is modelled by 6 periodic cells, with no surface, which were chosen from 8 for a low energy and a wide gap. First the learned potential PET-MAD-S 1.6 quenched them from the melt at a median rate of about 60 K/ps, with springs to keep hot anions from pairing. r²SCAN, in an earlier build of our DFT code, then aged each by keeping whichever of over 100 local disturbances lowered it, and r²SCAN+rVV10 relaxed it to zero stress. This record uses 4 of them.", "check_against_measurements": "This film and charge haven't been checked. In the method's main check, which it missed, singly charged ions' barriers in SiO₂ and As₂Se₃ were about a quarter too low. Six looser comparisons were from 56% too low to 31% too high, and four disputed or doubtful measurements were missed by factors of 2 to 9.", "known_errors": "Cells' barriers scatter by a median 21% of their mean. A missed chain leaves a barrier too high, and a missed site too low. Searched twice as hard from another seed, 11 barriers under 2.8 eV moved by a mean of 7% (37% at worst). Higher ones are usually too high: 11 moved by a mean of 12% (39% at worst), mostly downwards. The RPA, at r²SCAN's structures, differed from 113 full shells' barriers by a mean of 4%, and VASP's r²SCAN from 14 barriers by 1%. In cells four times as large, 9 barriers at charge +1 moved by a mean of 1.4%, and 3 other saddles weren't found again. Real films have rarer and deeper traps, and other defects, than a few small cells do.", "film_alone": {"atoms_in_a_cell": {"Al": 44, "O": 66}, "density_g_per_cm3": 3.18, "r²SCAN_permittivity_at_Γ_as_a_median_of_three_cells": {"static": 7.99, "optical": 2.79}, "gap_at_Γ_eV": {"r²SCAN": 4.46, "r²SCAN+rVV10": 4.38, "PBEsol": 3.7, "HSE06": 5.53, "DD-PBE0": 7.41}}, "definitions": "A cell's barrier is the highest top on the lowest chain of hops found that takes the guest from its lowest site to a site at least 10 Å away, and counts from the lowest site. The search, in r²SCAN, pulled the guest from the low sites in many directions, ran elastic bands between some of them, converged the saddles that mattered, and relaxed to both sides of each. The other methods were run only at the first site and r²SCAN's one or two highest tops, so they can miss their own highest. It's that atom's own barrier, with no field and no other defect. The charge is the whole cell's, and the barrier has no correction for its images. The film's strain energy is that of its atoms as they stand, with the guest taken away, over the untouched film. Its lasting change compares the last site with the first, each emptied and relaxed. Two of the film's atoms count as bonded up to 0.33 Å over their covalent radii's sum, unless both are Si, Ge, B or P and they share two or more N, O or C neighbours. A bond is listed as broken or made only if their distance also changes by over 0.5 Å, and a metal's contacts with metals, Si or Ge aren't listed.", "this_charge's_mean_energy_over_the_stablest_at_mid-gap_eV": {"r²SCAN": 0.0, "HSE06": 0.0}, "mean_barrier_eV": {"r²SCAN": 5.34, "r²SCAN+rVV10": 5.34, "PBEsol": 5.07, "HSE06": 5.3, "DD-PBE0": 5.34}, "methods_spread_percent_of_r²SCAN's": 5, "methods_agree_on_the_cells'_order": true, "rates": {"about": "log₁₀ of the rate a second of such a move, from each method's mean barrier, with an assumed prefactor of 10¹³ a second, no field, and the film and the charge unchanged. An error of 0.2 eV is 1.5 powers of ten at 400 °C.", "100 °C": {"r²SCAN": -59.1, "r²SCAN+rVV10": -59.1, "PBEsol": -55.5, "HSE06": -58.6, "DD-PBE0": -59.1, "r²SCAN's_slowest_and_fastest_cells": [-81.4, -38.1]}, "400 °C": {"r²SCAN": -27.0, "r²SCAN+rVV10": -27.0, "PBEsol": -25.0, "HSE06": -26.7, "DD-PBE0": -27.0, "r²SCAN's_slowest_and_fastest_cells": [-39.3, -15.3]}}, "by_cell": {"cell 1": {"search": "22 paths that a learned potential proposed, 663 pulls and 26 bands met 222 sites and 101 converged saddles, in 27,558 force calls, of which the last 4,657 gained little or nothing. It had gone on from a lower site that was found after it first ended.", "barrier_eV": {"r²SCAN": 5.24, "r²SCAN+rVV10": 5.27, "PBEsol": 4.82, "HSE06": 5.0, "DD-PBE0": 4.94}, "r²SCAN": {"lowest_site": {"film's_bonds_changed": {"broken": {"Al–O": 7}, "made": {"Al–O": 6}}, "neighbours_Å": "O 2.30, O 2.37, O 2.51, O 2.56, O 2.59, O 2.65, O 2.88, O 3.16, O 3.27", "guest's_Bader_charge_e": 2.2, "cell's_moment_μB": 0, "highest_filled_level": {"over_the_film's_valence_edge_eV": -0.92, "share_on_the_guest": 0.01}, "film's_strain_energy_eV": 4.61, "atoms_within_3.6_Å_of_the_guest_xyz": "O -1.23 -0.59 -1.86; O 0.45 1.46 -1.81; O 1.70 -1.61 0.90; O -2.02 -0.12 1.57; O -1.97 1.53 -0.67; O 1.50 2.10 0.61; O 1.82 -0.79 -2.08; Al -1.31 1.25 -2.34; O -1.02 -2.74 1.21; O 3.23 0.32 -0.41; Al 1.14 2.94 -0.96; Al 2.86 -1.50 -0.67; Al -2.69 -1.80 0.80; Al -3.16 0.99 0.49; Al 0.78 -3.10 1.24; Al 2.21 0.96 -2.66"}, "highest_top": {"distance_from_the_lowest_site_Å": 3.2, "film's_bonds_changed_since_then": {"broken": {"Al–O": 7}, "made": {"Al–O": 11}}, "neighbours_Å": "O 2.08, O 2.34, O 2.40, O 2.41, O 2.69, O 2.81, O 2.91, O 3.12", "guest's_Bader_charge_e": 2.13, "cell's_moment_μB": 0, "film's_strain_energy_eV": 7.58, "atoms_within_3.6_Å_of_the_guest_xyz": "O -1.82 0.94 -0.34; O 0.77 2.16 0.48; O 1.22 -1.87 0.87; O 2.30 0.27 -0.68; O 0.63 -1.87 -1.83; O -2.01 -1.88 0.61; Al 2.26 -1.58 -0.67; O 0.33 1.74 -2.30; Al -0.52 -2.59 1.42; Al -3.09 -0.27 0.17; O -0.46 -1.36 2.77; Al 0.42 3.10 -1.03; Al 2.72 1.90 0.21; Al -2.24 2.48 0.46; Al 2.12 1.28 -2.41; O 0.57 1.38 3.14"}, "hops": [{"top_eV": 1.67, "neighbours_at_the_top_Å": "O 2.25, O 2.36, O 2.37, O 2.48, O 2.69, O 2.81, O 2.99", "next_site_eV": 0.57, "neighbours_there_Å": "O 2.31, O 2.39, O 2.40, O 2.43, O 2.46, O 2.82, O 2.94", "guest_moves_Å": 0.4, "film's_largest_move_Å": 1.6, "lesser_sites_passed": 2}, {"top_eV": 5.24, "neighbours_at_the_top_Å": "O 2.08, O 2.34, O 2.40, O 2.41, O 2.69, O 2.81, O 2.91, O 3.12", "next_site_eV": 3.06, "neighbours_there_Å": "O 2.32, O 2.34, O 2.48, O 2.49, O 2.49, O 2.56, O 2.64, O 2.83", "guest_moves_Å": 5.5, "film's_largest_move_Å": 0.9, "lesser_sites_passed": 6}, {"top_eV": 4.1, "neighbours_at_the_top_Å": "O 2.19, O 2.33, O 2.67, O 2.73, O 2.79, O 2.79, O 2.80, O 2.87, O 2.90, Al 2.92", "next_site_eV": 3.09, "neighbours_there_Å": "O 2.38, O 2.49, O 2.51, O 2.51, O 2.52, O 2.60, O 2.64, O 2.65, Al 2.84, O 3.02, O 3.05", "guest_moves_Å": 3.9, "film's_largest_move_Å": 0.6, "lesser_sites_passed": 2}, {"top_eV": 4.62, "neighbours_at_the_top_Å": "O 2.29, O 2.36, O 2.40, O 2.47, O 2.58, O 2.69, O 2.77, O 2.79, O 2.98, O 3.16, O 3.17", "next_site_eV": 2.18, "neighbours_there_Å": "O 2.27, O 2.42, O 2.45, O 2.54, O 2.62, O 2.82, O 2.82, O 3.02, O 3.31", "guest_moves_Å": 4.3, "film's_largest_move_Å": 1.5, "lesser_sites_passed": 2}, {"top_eV": 3.76, "neighbours_at_the_top_Å": "O 2.30, O 2.40, O 2.50, O 2.60, O 2.64, O 2.71, O 2.81, O 2.88, O 3.24, O 3.28", "next_site_eV": 3.11, "neighbours_there_Å": "O 2.29, O 2.38, O 2.42, O 2.49, O 2.66, O 2.76, O 2.79, O 2.81", "guest_moves_Å": 0.1, "film's_largest_move_Å": 2.7, "lesser_sites_passed": 4}, {"top_eV": 4.18, "neighbours_at_the_top_Å": "O 2.24, O 2.36, O 2.46, O 2.56, O 2.66, O 2.73, O 2.95, O 3.05, O 3.24", "next_site_eV": 1.31, "neighbours_there_Å": "O 2.29, O 2.30, O 2.36, O 2.62, O 2.73, O 2.75, O 2.94, O 3.16, O 3.20", "guest_moves_Å": 3.9, "film's_largest_move_Å": 0.6, "lesser_sites_passed": 1}], "film's_bonds_changed_at_the_end": {"broken": {"Al–O": 4}, "made": {"Al–O": 5}}, "lasting_change_in_the_film_eV": 0.0}}, "cell 2": {"search": "9 paths that a learned potential proposed, 351 pulls and 21 bands met 206 sites and 57 converged saddles, in 18,118 force calls, of which the last 4,876 gained little or nothing. It had gone on from a lower site that was found after it first ended.", "barrier_eV": {"r²SCAN": 5.33, "r²SCAN+rVV10": 5.35, "PBEsol": 5.2, "HSE06": 5.32, "DD-PBE0": 5.34}, "r²SCAN": {"lowest_site": {"film's_bonds_changed": {"broken": {"Al–O": 9}, "made": {"Al–O": 9}}, "neighbours_Å": "O 2.15, O 2.34, O 2.34, O 2.37, O 2.66, O 2.79, O 3.10", "guest's_Bader_charge_e": 2.17, "cell's_moment_μB": 0, "film's_strain_energy_eV": 4.31, "atoms_within_3.6_Å_of_the_guest_xyz": "O 0.28 -1.07 1.85; O 1.37 -1.51 -1.14; O 0.47 2.24 -0.47; O -1.98 0.51 -1.19; O 0.51 0.50 -2.56; O -2.29 -0.61 1.47; O -0.66 -3.03 0.14; Al -1.28 0.39 -2.92; Al -3.22 -0.43 -0.24; Al 1.77 -0.73 -2.66; O 1.83 2.03 1.81; Al 2.16 2.48 0.04; Al -1.20 -1.07 2.92; Al 0.85 -3.13 -0.81; Al 0.61 2.39 -2.28; Al 1.02 1.08 3.13; Al -2.09 2.54 -1.19; O 3.33 1.08 -0.20; O -0.70 0.63 3.45"}, "highest_top": {"distance_from_the_lowest_site_Å": 9.6, "film's_bonds_changed_since_then": {"broken": {"Al–O": 8}, "made": {"Al–O": 10}}, "neighbours_Å": "O 2.24, O 2.33, O 2.48, O 2.58, O 2.59, O 2.66, O 2.90, O 3.10", "guest's_Bader_charge_e": 2.15, "cell's_moment_μB": 0, "lowest_empty_level": {"over_the_film's_valence_edge_eV": 2.6, "share_on_the_guest": 0.82}, "film's_strain_energy_eV": 5.78, "atoms_within_3.6_Å_of_the_guest_xyz": "O -1.51 -1.11 -1.22; O 2.24 0.63 0.17; O -1.83 1.52 -0.69; O 0.29 2.13 1.43; O 1.50 -1.30 -1.66; O -2.12 0.67 1.46; Al 1.70 1.24 1.87; O 2.01 -1.81 1.04; Al -2.92 -0.04 0.01; Al 2.73 -1.10 -0.36; Al -1.53 2.50 0.92; O 0.49 1.62 -2.59; Al -1.58 -2.71 -0.20; O 1.48 -0.11 2.95; Al -1.00 -1.19 -2.95; O -1.46 -2.59 1.59; O 0.09 -3.38 -0.34; Al 2.89 1.80 -1.03"}, "hops": [{"top_eV": 4.05, "neighbours_at_the_top_Å": "O 2.14, O 2.37, O 2.42, O 2.50, O 2.63, O 2.69, O 2.79, Al 2.80, O 2.80, O 2.88", "next_site_eV": 0.53, "neighbours_there_Å": "O 2.29, O 2.29, O 2.44, O 2.49, O 2.53, O 2.56, O 2.67, O 2.80, O 3.12", "guest_moves_Å": 3.9, "film's_largest_move_Å": 2.2, "lesser_sites_passed": 5}, {"top_eV": 1.8, "neighbours_at_the_top_Å": "O 2.20, O 2.31, O 2.52, O 2.53, O 2.65, O 2.67, O 2.67, O 2.77, O 3.00", "next_site_eV": 0.44, "neighbours_there_Å": "O 2.17, O 2.32, O 2.50, O 2.51, O 2.55, O 2.56, O 2.62, O 3.07", "guest_moves_Å": 1.2, "film's_largest_move_Å": 2.0, "lesser_sites_passed": 1}, {"top_eV": 3.03, "neighbours_at_the_top_Å": "O 2.12, O 2.35, O 2.37, O 2.48, O 2.50, O 2.65, O 2.73", "next_site_eV": 1.39, "neighbours_there_Å": "O 2.28, O 2.34, O 2.43, O 2.43, O 2.69, O 2.71, O 2.75, O 2.78, O 2.99, O 3.27, O 3.28", "guest_moves_Å": 2.8, "film's_largest_move_Å": 2.3, "lesser_sites_passed": 1}, {"top_eV": 4.55, "neighbours_at_the_top_Å": "O 2.19, O 2.22, O 2.35, O 2.48, O 2.58, O 2.64, O 2.73, Al 2.82, O 2.96, O 3.22", "next_site_eV": 2.07, "neighbours_there_Å": "O 2.25, O 2.25, O 2.27, O 2.39, O 2.50, O 2.58, O 2.81, O 2.98", "guest_moves_Å": 3.6, "film's_largest_move_Å": 1.6}, {"top_eV": 3.1, "neighbours_at_the_top_Å": "O 2.27, O 2.32, O 2.37, O 2.38, O 2.48, O 2.90", "next_site_eV": 1.82, "neighbours_there_Å": "O 2.28, O 2.33, O 2.36, O 2.41, O 2.53, O 2.97, O 3.07", "guest_moves_Å": 2.0, "film's_largest_move_Å": 1.7, "lesser_sites_passed": 2}, {"top_eV": 5.33, "neighbours_at_the_top_Å": "O 2.24, O 2.33, O 2.48, O 2.58, O 2.59, O 2.66, O 2.90, O 3.10", "next_site_eV": 3.52, "neighbours_there_Å": "O 2.18, O 2.32, O 2.38, O 2.44, O 2.60, O 2.71, O 2.85, O 2.92", "guest_moves_Å": 4.3, "film's_largest_move_Å": 1.6, "lesser_sites_passed": 1}], "film's_bonds_changed_at_the_end": {"broken": {"Al–O": 11}, "made": {"Al–O": 10}}, "lasting_change_in_the_film_eV": -0.4}}, "cell 3": {"search": "8 paths that a learned potential proposed, 856 pulls and 32 bands met 350 sites and 108 converged saddles, in 39,579 force calls, of which the last 4,766 gained little or nothing. It had gone on from a lower site that was found after it first ended.", "barrier_eV": {"r²SCAN": 3.79, "r²SCAN+rVV10": 3.72, "PBEsol": 3.46, "HSE06": 3.97, "DD-PBE0": 4.21}, "r²SCAN": {"lowest_site": {"film's_bonds_changed": {"broken": {"Al–O": 12}, "made": {"Al–O": 16}}, "neighbours_Å": "O 2.22, O 2.34, O 2.35, O 2.44, O 2.53, O 2.58, O 2.96, O 2.98", "guest's_Bader_charge_e": 2.16, "cell's_moment_μB": 0, "film's_strain_energy_eV": 4.55, "atoms_within_3.6_Å_of_the_guest_xyz": "O 0.03 1.93 -1.09; O -1.13 -1.48 -1.41; O 1.86 -0.69 1.27; O 1.46 -1.20 -1.55; O -0.88 1.12 2.09; O -2.55 -0.07 0.38; O -0.42 -1.73 2.37; O 1.64 2.33 0.85; Al -2.62 -1.55 -0.51; Al 0.05 -1.48 -2.80; Al 0.29 2.52 1.90; Al -2.62 1.29 1.43; Al -0.71 -0.24 3.26; O -0.32 0.25 -3.34; O 0.74 -3.27 0.51; Al 1.34 -2.95 -1.07; Al 1.55 -2.30 2.01; Al 3.40 -0.06 0.75; Al -0.30 2.03 -2.85; Al 1.27 3.20 -0.78"}, "highest_top": {"distance_from_the_lowest_site_Å": 5.2, "film's_bonds_changed_since_then": {"broken": {"Al–O": 6}, "made": {"Al–O": 7}}, "neighbours_Å": "O 2.19, O 2.30, O 2.53, O 2.57, O 2.69, O 2.77, O 3.00, O 3.31", "guest's_Bader_charge_e": 2.13, "cell's_moment_μB": 0, "film's_strain_energy_eV": 5.35, "atoms_within_3.6_Å_of_the_guest_xyz": "O -2.10 0.40 -0.44; O 2.26 0.41 0.07; O 0.87 0.10 -2.37; O 1.14 -0.83 2.14; O -1.18 -1.86 1.55; O -1.83 0.40 2.05; Al -2.61 -0.91 0.93; Al 2.52 -0.06 -1.57; Al -0.51 -0.42 2.91; O -0.54 -2.43 -1.67; O -1.00 2.20 -1.93; Al 2.25 0.84 2.00; Al -0.23 -1.18 -2.95; O 1.50 -2.94 0.24; Al -2.55 2.05 -0.92; O 0.39 1.23 3.22; O -1.09 3.03 1.40; O 1.71 2.56 -1.69; O -3.09 -1.60 -0.63; O 2.02 2.58 1.35"}, "hops": [{"top_eV": 3.44, "neighbours_at_the_top_Å": "O 2.20, O 2.39, O 2.40, O 2.43, O 2.64, O 2.66, O 3.00, O 3.17", "next_site_eV": 2.78, "neighbours_there_Å": "O 2.31, O 2.34, O 2.34, O 2.38, O 2.57, O 2.69, O 2.84", "guest_moves_Å": 3.9, "film's_largest_move_Å": 1.1, "lesser_sites_passed": 5}, {"top_eV": 3.64, "neighbours_at_the_top_Å": "O 2.29, O 2.33, O 2.34, O 2.37, O 2.44, O 2.52, O 2.77, O 3.10", "next_site_eV": 3.2, "neighbours_there_Å": "O 2.19, O 2.32, O 2.39, O 2.45, O 2.48, O 2.63, O 2.70, O 3.24", "guest_moves_Å": 1.0, "film's_largest_move_Å": 1.9, "lesser_sites_passed": 3}, {"top_eV": 3.79, "neighbours_at_the_top_Å": "O 2.19, O 2.30, O 2.53, O 2.57, O 2.69, O 2.77, O 3.00, O 3.31", "next_site_eV": 2.06, "neighbours_there_Å": "O 2.33, O 2.33, O 2.41, O 2.48, O 2.56, O 2.66, O 2.76, O 2.84, O 3.13, O 3.19", "guest_moves_Å": 2.3, "film's_largest_move_Å": 0.8}, {"top_eV": 2.96, "top_is": "the highest point of a pull or a band, as no saddle converged", "neighbours_at_the_top_Å": "O 2.33, O 2.34, O 2.46, O 2.48, O 2.49, O 2.54, O 2.78, O 2.86, O 2.91, O 3.11", "next_site_eV": 1.82, "neighbours_there_Å": "O 2.30, O 2.33, O 2.38, O 2.43, O 2.56, O 2.62, O 2.79, O 2.81, O 3.00", "guest_moves_Å": 0.2, "film's_largest_move_Å": 1.0, "lesser_sites_passed": 1}, {"top_eV": 2.96, "neighbours_at_the_top_Å": "O 2.32, O 2.37, O 2.39, O 2.44, O 2.47, O 2.64, O 2.69, O 3.19", "next_site_eV": 1.06, "neighbours_there_Å": "O 2.22, O 2.39, O 2.50, O 2.50, O 2.60, O 2.63, O 2.80, O 3.02, O 3.11, O 3.22", "guest_moves_Å": 0.9, "film's_largest_move_Å": 3.1, "lesser_sites_passed": 2}, {"top_eV": 2.56, "neighbours_at_the_top_Å": "O 2.19, O 2.20, O 2.43, O 2.58, O 2.72, O 2.79", "next_site_eV": 2.04, "neighbours_there_Å": "O 2.19, O 2.30, O 2.52, O 2.56, O 2.62, O 2.74, O 3.07, O 3.10", "guest_moves_Å": 3.0, "film's_largest_move_Å": 2.1, "lesser_sites_passed": 1}], "film's_bonds_changed_at_the_end": {"broken": {"Al–O": 15}, "made": {"Al–O": 19}}, "lasting_change_in_the_film_eV": 0.43}}, "cell 4": {"search": "10 paths that a learned potential proposed, 838 pulls and 22 bands met 335 sites and 76 converged saddles, in 39,291 force calls, of which the last 9,461 gained little or nothing. It had gone on from a lower site that was found after it first ended.", "barrier_eV": {"r²SCAN": 6.99, "r²SCAN+rVV10": 7.0, "PBEsol": 6.78, "HSE06": 6.92, "DD-PBE0": 6.85}, "r²SCAN": {"lowest_site": {"film's_bonds_changed": {"broken": {"Al–O": 16}, "made": {"Al–O": 20}}, "neighbours_Å": "O 2.37, O 2.39, O 2.40, O 2.47, O 2.52, O 2.57, O 3.04, O 3.25", "guest's_Bader_charge_e": 2.24, "cell's_moment_μB": 0, "film's_strain_energy_eV": 4.46, "atoms_within_3.6_Å_of_the_guest_xyz": "O 2.17 -0.23 -0.90; O -2.11 -1.08 -0.33; O -0.34 0.47 2.33; O -1.31 0.88 -1.90; O 0.23 -2.30 1.01; O 0.58 2.43 0.61; O 2.09 -0.53 2.14; Al -0.35 2.22 2.10; Al -2.78 0.15 -1.40; Al 1.92 -1.48 -2.14; O 0.75 -2.72 -1.60; Al 1.93 -2.27 1.87; Al 0.68 -0.41 3.49"}, "highest_top": {"distance_from_the_lowest_site_Å": 6.1, "film's_bonds_changed_since_then": {"broken": {"Al–O": 18}, "made": {"Al–O": 14}}, "neighbours_Å": "O 2.19, O 2.30, O 2.42, O 2.42, O 2.64, O 2.79, O 2.87", "guest's_Bader_charge_e": 2.19, "cell's_moment_μB": 0, "film's_strain_energy_eV": 10.32, "atoms_within_3.6_Å_of_the_guest_xyz": "O -2.12 -0.10 0.57; O 0.19 1.81 1.41; O 2.34 0.54 -0.30; O -0.21 -2.32 0.67; O 1.60 -0.83 1.93; O 1.93 -1.89 -0.71; O -1.80 0.30 -2.22; Al 2.88 -0.88 0.71; Al 2.20 2.24 -0.36; Al 0.28 -2.14 2.39; Al -3.13 0.48 -0.73; Al -2.53 -0.64 2.15; O -2.39 2.21 -0.94; Al 0.91 -3.28 -0.24"}, "hops": [{"top_eV": 5.89, "neighbours_at_the_top_Å": "O 2.23, O 2.27, O 2.31, O 2.37, O 2.93, O 3.02", "next_site_eV": 2.32, "neighbours_there_Å": "O 2.28, O 2.37, O 2.37, O 2.70, O 2.72, O 2.84, O 3.01, O 3.23", "guest_moves_Å": 4.5, "film's_largest_move_Å": 1.9, "lesser_sites_passed": 6}, {"top_eV": 6.15, "neighbours_at_the_top_Å": "O 2.09, O 2.23, O 2.48, O 2.60, O 3.01, O 3.03, O 3.06, O 3.27", "next_site_eV": 2.42, "neighbours_there_Å": "O 2.28, O 2.32, O 2.38, O 2.65, O 2.73, O 2.75, O 2.76", "guest_moves_Å": 1.0, "film's_largest_move_Å": 1.4, "lesser_sites_passed": 3}, {"top_eV": 6.99, "top_is": "the highest point of a pull or a band, as no saddle converged", "neighbours_at_the_top_Å": "O 2.19, O 2.30, O 2.42, O 2.42, O 2.64, O 2.79, O 2.87", "next_site_eV": 2.34, "neighbours_there_Å": "O 2.27, O 2.27, O 2.53, O 2.68, O 2.78, O 2.86, O 3.10, O 3.15", "guest_moves_Å": 4.2, "film's_largest_move_Å": 2.6, "lesser_sites_passed": 6}, {"top_eV": 6.57, "top_is": "the highest point of a pull or a band, as no saddle converged", "neighbours_at_the_top_Å": "O 2.22, O 2.22, O 2.34, O 2.46, O 2.53, O 3.09", "next_site_eV": 2.69, "neighbours_there_Å": "O 2.28, O 2.40, O 2.40, O 2.74, O 2.74, O 2.77, O 2.85, O 3.08", "guest_moves_Å": 0.8, "film's_largest_move_Å": 1.2}, {"top_eV": 6.92, "top_is": "the highest point of a pull or a band, as no saddle converged", "neighbours_at_the_top_Å": "O 2.26, O 2.27, O 2.35, O 2.40, O 2.51, O 2.67, O 3.02", "next_site_eV": 2.49, "neighbours_there_Å": "O 2.26, O 2.30, O 2.46, O 2.52, O 2.53, O 2.84, O 2.96", "guest_moves_Å": 2.7, "film's_largest_move_Å": 2.2}, {"top_eV": 6.54, "top_is": "the highest point of a pull or a band, as no saddle converged", "neighbours_at_the_top_Å": "O 2.05, O 2.23, O 2.42, O 2.60, O 2.62, O 2.64", "next_site_eV": 5.09, "neighbours_there_Å": "O 2.21, O 2.31, O 2.43, O 2.47, O 2.53, O 2.61, O 2.83, O 2.92", "guest_moves_Å": 2.1, "film's_largest_move_Å": 1.3}], "film's_bonds_changed_at_the_end": {"broken": {"Al–O": 26}, "made": {"Al–O": 27}}, "lasting_change_in_the_film_eV": 2.71}}}, "doubts": ["Some of these results are doubtful; see the notes after them."], "notes_on_the_results": {"doubts": ["In cell 2 a clearly lower chain goes 9.5 Å, so the barrier depends much on the distance that is asked.", "The highest top in cell 4 is the highest point of a pull or a band, as no saddle converged, so it's rough, and more often too high than too low.", "In cell 4 the guest leaves the film damaged, so a lower way probably exists, which may be a collective one."]}, "run_times": ["further relaxations at one charge, in r²SCAN at the searches' cutoff, in our DFT code, 4 runs (111 atoms): 635 to 763 s each on 8 vCPUs (AMD EPYC).", "a stretch of the search for hops, in r²SCAN at the searches' cutoff, in our DFT code, 12 runs (111 atoms): 4 to 7,913 s each on 8 vCPUs (AMD EPYC, Intel Xeon).", "searches for saddles and their ends with a learned potential, and not DFT, 16 runs (111 atoms): 235 to 962 s each on one shared H100.", "saddles from proposed paths, in r²SCAN at the searches' cutoff, in our DFT code, 4 runs (111 atoms): 918 to 4,206 s each on 8 vCPUs (AMD EPYC).", "bands that could complete a lower chain, in r²SCAN at the searches' cutoff, in our DFT code, 8 runs (111 atoms): 20 to 52 s each on one H100.", "a stretch of the search for hops, in r²SCAN at the searches' cutoff, in our DFT code, 13 runs (111 atoms): 248 to 1,693 s each on one H100.", "relaxations of the film with the guest taken out, in r²SCAN at the searches' cutoff, in our DFT code, 8 runs (110 atoms): 135 to 575 s each on 4 vCPUs (AMD EPYC 9755).", "single points in r²SCAN, with the search for lower states, in our DFT code, 20 runs (110 to 111 atoms): 75 to 381 s each on 8 vCPUs (AMD EPYC 9755).", "saddles from proposed paths, in r²SCAN at the searches' cutoff, in our DFT code, 3 runs (111 atoms): 99 to 250 s each on one H100.", "single points in r²SCAN, then r²SCAN+rVV10, then PBEsol, with the search for lower states, in our DFT code, 10 runs (111 atoms): 59 to 88 s each on 8 vCPUs (AMD EPYC 9755).", "single points in HSE06, then DD-PBE0, with the search for lower states, in our DFT code, 10 runs (111 atoms): 13 to 24 s each on one H100."]}